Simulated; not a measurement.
{"formula": "Tl3U2PuSe6", "space_group": "C2/m", "property": "magnetic ordering temperature, exchange couplings and magnons", "method": {"name": "r²SCAN linear response, with a classical Monte Carlo", "program": "The DFT code and UppASD 6.0.2", "known_error": "Our tests had too few crystals with such spins to give its error."}, "notes": ["These values belong to the calculated collinear order, which may well not be the real one, and another order would have others.", "Because of the f moments of Pu and U, none of the figures below is given as a value.", "The spins are turned slightly, with all the electrons free to relax, and the energy is mapped on E = −Σ J e·e over pairs of unit vectors, so a positive J favours parallel spins.", "The response is on a k-mesh of 294 points, with 132 empty bands and a smearing of 0.1 eV.", "The Curie–Weiss temperature is much rougher than an ordering temperature, and can have the wrong sign where couplings compete.", "The remaining notes are on the crystal's structure and ground state.", "A partly filled 5f shell has several states in r²SCAN, and a calculation can end in one that is up to 0.1 eV per atom above the lowest, with another gap and another ranking of the magnetic orders.", "The ground state's moments on uranium and plutonium are the spins alone, without the orbital moments that spin–orbit coupling brings. The real moments on uranium and plutonium, and their order, may be quite different, or they may vanish.", "r²SCAN puts the filled 5f levels of uranium and plutonium too high and the empty ones too low, so the real gap may be much wider than r²SCAN's.", "r²SCAN+rVV10 can choose the wrong magnetic order, or give one to a crystal that really has none."], "caution": "Some of these results are doubtful; see the notes after them.", "structure": {"cell": {"a": 7.325, "b": 12.675, "c": 8.107, "beta": 107.61}, "sites": [["Tl", "2a", 0, 0, 0], ["Tl", "4g", 0, 0.3335, 0], ["U", "4h", 0, 0.1666, 0.5], ["Pu", "2d", 0, 0.5, 0.5], ["Se", "4i", 0.2348, 0, 0.7107], ["Se", "8j", 0.2372, 0.3326, 0.7116]], "relaxed_in": "r²SCAN+rVV10", "starting_structure": "a calculated one from the Alexandria database"}, "values": {"curie_temperature_K": null}, "ground_state": {"method": "r²SCAN+rVV10", "program": "dft", "energy_above_hull_meV_per_atom": 3, "magnetic_order": "ferromagnetic", "kind_of_order_is_decided_in_this_method": false}, "notes_on_the_results": {"notes": ["In this calculation it is an insulator, with a gap of 0.11 eV. That is judged on a k-mesh, between whose points so narrow a gap may close. Its spins are U 2.87 and Pu 5.26 μB, with what they induce around them. Spin–orbit coupling is left out, and the functional describes the f moments of Pu and U badly, so what follows may be far from the truth.", "The chief couplings in meV, each with the first atom's number of such neighbours: U–U +8.9 (1 at 4.23 Å), +6.3 (2 at 4.23 Å), −0.17 (2 at 8.10 Å), −0.05 (2 at 8.10 Å); U–Pu +9.0 (3 at 4.23 Å), +1.4 (1 at 8.45 Å), +1.0 (2 at 8.45 Å). They are chosen by strength, number and nearness, and the strongest left out is U–U +0.5 (3 at 8.45 Å).", "All of one atom's couplings add up to: U +51.4, Pu +61.2 meV. The model fades them out between 7 and 14 Å, and each sum is of the faded ones, though the chief couplings are given whole.", "Cooled in UppASD, the model ends in another collinear order, 0.54 meV per spin below this order. That gain is 2.0% of the cooled state's energy. In that state the U–U pairs at 8.10 Å that are parallel in this order have a mean cosine of −1.00, and the U–U pairs at 9.14 Å that are parallel in this order have a mean cosine of −1.00.", "In a classical Monte Carlo (UppASD) the cooled state orders at 133 K, against 217 K in mean field. That state isn't the collinear order that was calculated. In one direction its order has next to no stiffness, since its layers or chains are hardly coupled or since couplings cancel, and a lone layer or chain of such spins never quite orders. So the Monte Carlo's figure is only an estimate: the temperature at which the order spreads across the finite sample that was simulated, or across one of its layers. Whether and where the real crystal orders would depend on its anisotropy and on quantum fluctuations, which are left out. The Curie–Weiss temperature is +192 K for these classical spins.", "With the same couplings, quantum spins that all had one S would have mean-field and Curie–Weiss temperatures (S + 1)/S times as large as these classical ones. But the model's moments differ in size, and if the real spins do too, no such factor holds.", "The remaining notes are on the crystal's structure and ground state.", "The magnetic order is undecided, since the states that were compared may fill their orbitals differently."]}, "run_times": {"this_property": ["r²SCAN single point (12 atoms, 45 k-points, spin-polarised, light settings): 8.9 min on 4 vCPUs (Intel Xeon).", "r²SCAN single point with exchange couplings (12 atoms, 294 k-points, spin-polarised): 54 min on 32 vCPUs (Intel Xeon).", "UppASD, classical Heisenberg Monte Carlo temperature scan with the model's ground state (3 spins and 135 couplings per cell, supercells of some thousands of spins): 2.1 min on 16 vCPUs (AMD EPYC).", "Together these used 30 vCPU-hours."]}}